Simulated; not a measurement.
{"formula": "Sc3NiGa3Si2", "space_group": "P-62m", "property": "relaxed structure and formation energy", "method": {"name": "r²SCAN", "program": "dft", "known_error": "On alloys and other crystals with few anions or none in our tests, it missed measured formation enthalpies by 0.05 eV per atom and volumes by 1.5% on average. Its competing phases and elements may have used any of our builds. Put on one zero, their energies agreed within 0.13 meV per atom in nine of ten, but about one magnetic run in fifty ended in another state."}, "notes": ["A learned potential took the relaxation's first steps, and DFT finished it. No distortion of lower symmetry was looked for, except any that an order of spins or orbitals brings, so the crystal may be unstable against one.", "The hull is built from a list of measured and predicted phases of these elements, in the same method. Most of those were relaxed by a learned potential and then loosely by DFT, which in a few left the potential's cell as it was.", "In our tests the cohesive energies of 22 transition metals missed by 0.4 eV per atom on average, and a compound carries its elements' errors in proportion.", "The states at the Fermi level are averaged over about 0.1 eV.", "Our list of phases has no other structure of this formula, so none was compared."], "values": {"formation_energy_eV_per_atom": -0.711, "energy_above_hull_meV_per_atom": 33, "cohesive_energy_eV_per_atom": 4.55, "band_gap_eV": 0.0, "states_at_fermi_level_per_eV_per_atom": 0.39, "unenhanced_sommerfeld_coefficient_mJ_per_K2_per_mol_of_atoms": 0.93, "density_g_per_cm3": 5.23, "volume_Å3_per_atom": 16.2, "magnetic_order": "none", "dimensions_of_bonding": 3, "is_polar": false, "nearest_neighbours_Å": {"Ni–Ga": 2.52, "Ga–Si": 2.54, "Sc–Ni": 2.67}, "neighbours": {"Sc": "1 Ni at 2.67 Å, 4 Si at 2.79 Å, 6 Ga (2 at 3.03 and 4 at 3.04 Å) and 4 Sc at 3.43 Å", "Ni": "6 Ga at 2.52 Å and 3 Sc at 2.67 Å", "Ga": "2 Ni at 2.52 Å, 2 Si at 2.54 Å, 2 Ga at 2.72 Å and 6 Sc (2 at 3.03 and 4 at 3.04 Å)", "Si": "3 Ga at 2.54 Å and 6 Sc at 2.79 Å"}, "shortest_distances_of_other_pairs_Å": {"Si–Si": 3.78, "Ni–Ni": 3.94}, "lowest_mixture_of_other_formulas": [{"formula": "ScGa2", "space_group": "Imma", "share_of_atoms": 0.5, "formation_energy_eV_per_atom": -0.624, "structure_is_from": "the Materials Project"}, {"formula": "Sc3Ni2Si4", "space_group": "Pnma", "share_of_atoms": 0.5, "formation_energy_eV_per_atom": -0.863, "structure_is_from": "the Materials Project"}], "energy_above_that_mixture_meV_per_atom": 33}, "structure": {"cell": {"a": 6.539, "c": 3.938}, "sites": [["Sc", "3f", 0.4078, 0, 0], ["Ni", "1a", 0, 0, 0], ["Ga", "3g", 0.7595, 0, 0.5], ["Si", "2d", "1/3", "2/3", 0.5]], "relaxed_in": "r²SCAN", "before_relaxation": {"source": "a calculated one from the Alexandria database", "space_group": "P-62m", "cell": {"a": 6.606, "c": 3.941}, "sites": [["Sc", "3f", 0.4079, 0, 0], ["Ni", "1a", 0, 0, 0], ["Ga", "3g", 0.7588, 0, 0.5], ["Si", "2d", "1/3", "2/3", 0.5]]}}, "notes_on_the_results": {"notes": ["The formation energy is relative to hcp Sc (ferromagnetic in r²SCAN, unlike the real metal; the moments lower that metal by about 40 meV per Sc atom), ferromagnetic fcc Ni, α-Ga and diamond Si.", "No lower state came from starting with parallel or opposed spins. The first, coarse run had moments, which died in the relaxation."]}, "run_times": {"relaxation_and_ground_state": ["The learned potential PET-OMat, first guess at the structure, which DFT may not use (9 atoms): 7 s on 4 vCPUs (Intel Xeon).", "r²SCAN single point, 7 runs (9 atoms): from 8 s (324 k-points, light settings) to 16 s (832 k-points) on 4 vCPUs (AMD EPYC), summing to 89 s.", "r²SCAN single point, 3 runs (18 atoms, spin-polarised, light settings): from 10 s (180 k-points) to 23 s (162 k-points) on 16 vCPUs (AMD EPYC), summing to 55 s.", "r²SCAN relaxation, 2 runs (9 atoms, 360 k-points, spin-polarised, 5 steps): 13 to 16 s each on 16 vCPUs (AMD EPYC).", "r²SCAN single point with band energies (9 atoms, 360 k-points, bands at 144 k-points): 19 s on 4 vCPUs (AMD EPYC).", "Together these used 30 vCPU-minutes."]}}